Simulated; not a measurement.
{"formula": "NbBr5", "space_group": "P-1", "property": "lattice thermal conductivity", "of": {"temperature_K": 600}, "method": {"name": "the phonons' Boltzmann equation with three-phonon, four-phonon and isotope scattering, and wave-like tunnelling between branches, on forces from r²SCAN+rVV10", "program": "The DFT code, phono3py 4.13 and FourPhonon 1.3, with our own scripts for the force constants", "known_error": "In our tests near 300 K, some in PBEsol, crystals that were too anharmonic for this method or had imaginary modes came out at 0.3 to 4 times the measured value."}, "notes": ["An element's sites are numbered in the order in which the structure lists them.", "Wavevectors q are in the reciprocal axes of the conventional cell."], "caution": "Some of these results are doubtful; see the notes after them.", "values": {"conductivity_W_per_m_K": null}, "structure": {"cell": {"a": 6.485, "b": 7.067, "c": 9.614, "alpha": 108.93, "beta": 90.89, "gamma": 116.15}, "sites": [["Nb", "2i", 0.1073, 0.2225, 0.2236], ["Br", "2i", 0.0763, 0.8139, 0.5621], ["Br", "2i", 0.1236, 0.6156, 0.8516], ["Br", "2i", 0.2479, 0.1873, 0.9547], ["Br", "2i", 0.3105, 0.0051, 0.2484], ["Br", "2i", 0.4559, 0.5861, 0.3348]], "relaxed_in": "r²SCAN+rVV10", "starting_structure": "a measured one from the Crystallography Open Database"}, "ground_state": {"method": "r²SCAN+rVV10", "program": "dft", "energy_above_hull_meV_per_atom": 0, "magnetic_order": "none"}, "notes_on_the_results": {"notes": ["The conductivity isn't settled, since at 600 K the calculated widths of its phonons are on average 11.4% of their frequencies, and we trust this perturbation theory only up to 8%. Without four-phonon scattering, whose calculated rates are unsure once they are so high, the mean width would be 6.3%. The fitted force constants give no imaginary phonon.", "Much of the heat would pass by tunnelling between modes, which this method overestimates in a crystal of weakly bound layers, chains or molecules. The solution itself came to 0.25 W/(m K), as a mean over directions. That and the figures below may be far off, and count as no values. In our tests, crystals that were too anharmonic mostly came out at 0.4 to 0.9 times their measured conductivities, but CuI at 4 times. The force constants were fitted to the forces in 142 randomly displaced supercells, with Born charges found by perturbation theory with r²SCAN.", "By direction, the solution came to 0.24 W/(m K) along a, 0.25 along b and 0.26 along c, and its principal values are 0.22, 0.25 and 0.27. The lowest lies 27° from the normal to b and c. The lowest isn't settled, since much of it is tunnelling between modes, which this method overestimates across weakly bound layers or chains. The middle principal value, 0.25, may be too high, since 48% of it is tunnelling between modes, which this method overestimates across weakly bound chains or molecules.", "The heat capacity is 1.34 MJ/(m³ K). In displacements as large as classical thermal motion's, the cubic forces are 26% of the harmonic ones. The strongest bonds set that figure, which says little of a loosely held atom. Over all the modes, most of which carry little heat, the phonons' widths are on average 11.4% of their frequencies, and would be 6.3% without four-phonon scattering. Four-phonon collisions make 31% of the scattering of those that carry the heat.", "Half of the heat is carried by phonons below 23 cm⁻¹, and nine tenths below 269, in a spectrum that reaches 314 and whose widest gap runs from 165 to 215. Half is carried by free paths of over 3.1 nm, in modes that hold 1.2% of the heat capacity. Half is carried by phonons that are faster than 1.2 km/s, and half by those that live longer than 2.5 ps. These medians follow whichever modes still carry the heat, so more scattering can raise them.", "By frequency, in steps of 50 cm⁻¹ from zero, the shares of the heat are 83, 3, 1, 1, 0 and 9%, with 3% above 300. By branch, counted from the lowest at each wavevector, the first 6 carry 21, 30, 25, 4, 2 and 1%, and the other 30 together 17%.", "These are the 8 modes with the largest shares of the heat on this mesh of 693 wavevectors, each with its number of equivalent wavevectors, its frequency, speed and lifetime, and their joint share: branch 3 at q = (1/11, 0, 0), ×2, 12 cm⁻¹, 2.2 km/s, 8.9 ps, 1.9%; branch 3 at q = (0, 0, 1/7), ×2, 13 cm⁻¹, 2.3 km/s, 6.7 ps, 1.7%; branch 2 at q = (0, 0, 1/7), ×2, 7 cm⁻¹, 1.5 km/s, 14 ps, 1.4%; branch 3 at q = (0, 1/9, 0), ×2, 14 cm⁻¹, 2.2 km/s, 6.2 ps, 1.4%; branch 3 at q = (1/11, −1/9, 0), ×2, 13 cm⁻¹, 2.2 km/s, 6.0 ps, 1.4%; branch 3 at q = (0, 1/9, −1/7), ×2, 16 cm⁻¹, 2.3 km/s, 4.7 ps, 1.3%; branch 2 at q = (0, 1/9, 0), ×2, 10 cm⁻¹, 1.6 km/s, 11 ps, 1.2%; branch 2 at q = (1/11, −1/9, 0), ×2, 9 cm⁻¹, 1.5 km/s, 11 ps, 1.2%. The modes nearest Γ also stand for the longer waves that the mesh misses, so their shares, and those of the lowest frequencies, depend on the mesh. The four-phonon rates are sampled at random, so the lifetime and share of a mode that is scattered mostly that way can be far off.", "It would be 39% higher without four-phonon scattering, the same with one isotope of each element, and the same by relaxation times, which treat every collision as resisting the flow. Tunnelling between modes gives 50% of it, or 0.13 W/(m K), which is left out of the shares of the heat above. Our own correction for the longest sound waves, which phono3py's mesh samples poorly, gives 6% of the conductivity. In grains of 100 nm, whose walls scatter every phonon, it is 0.24 W/(m K), or 96% as much. That includes 0.13 W/(m K) of tunnelling, which was calculated again with the walls' scattering added to the modes' widths. Of the heat in those grains, tunnelling aside, half is carried below 24 cm⁻¹ and nine tenths below 271, and the lowest three branches carry 75%. Tunnelling isn't calculated again for the mean values without four-phonon scattering and with one isotope of each element, but is held at 0.13 W/(m K).", "By the fitted force constants, the lowest optical mode at Γ is 34 cm⁻¹, with 78% of its kinetic energy on Br (22% on Br1 and 20% on Br4) and 22% on Nb; and the lowest mode of the waves that double the cell, at q = (0, 0, 1/2), is 20 cm⁻¹, with 81% of its kinetic energy on Br (18% on Br4 and 18% on Br2) and 19% on Nb. Under 40 cm⁻¹ the fit can be off by tens of cm⁻¹, and can hide a weak instability. A mode can be low because its atoms are heavy, so these shares needn't show which atom is held most loosely.", "At 600 K its phonons are strongly damped. Heat then also shifts their frequencies, which is left out, and can change the value by a third or more.", "A separate calculation of its harmonic spectrum, by frozen waves, found no imaginary mode at its own wavevectors.", "The remaining notes are on the crystal's structure and ground state.", "In our tests on crystals of molecules, so narrow a gap in r²SCAN+rVV10 was typically 25 to 40% narrower than HSE06's."]}, "run_times": {"this_property": ["Drawing of randomly displaced supercells: 2 s on 4 vCPUs (AMD EPYC).", "r²SCAN+rVV10 single point, 146 runs: from 5 s (36 atoms, 6 k-points) to 33 s (48 atoms, 6 k-points) on 16 vCPUs, summing to 27 min.", "r²SCAN DFPT permittivity and Born charges with their ground state (12 atoms, 48 k-points, further k-points of its own for the field's response): 23 s on 16 vCPUs (AMD EPYC).", "phono3py and FourPhonon, phonon Boltzmann transport with three-phonon scattering and randomly sampled four-phonon processes, after a fit of force constants to given forces (12 atoms, 693 three-phonon q-points): 10 min on 16 vCPUs (AMD EPYC).", "Together these used 10 vCPU-hours."]}}